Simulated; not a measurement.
{"formula": "BaPdO(AsO4)", "space_group": "C2/c", "property": "magnetic ordering temperature, exchange couplings and magnons", "method": {"name": "r²SCAN fit to collinear orders' energies, with a classical Monte Carlo", "program": "The DFT code and UppASD 6.0.2", "known_error": "Our tests had too few crystals with such spins to give its error."}, "notes": ["These values belong to the calculated collinear order, which may well not be the real one, and another order would have others.", "The Curie–Weiss temperature is much rougher than an ordering temperature, and can have the wrong sign where couplings compete.", "A coupling's neighbours are the number of such pairs that an atom of its first site has, on average.", "With the same couplings, quantum spins S would have mean-field and Curie–Weiss temperatures (S + 1)/S times as large as these classical ones.", "The remaining notes are on the crystal's structure and ground state.", "r²SCAN can choose the wrong magnetic order, or give one to a crystal that really has none."], "caution": "Some of these results are doubtful; see the notes after them.", "values": {"neel_temperature_K": null, "mean_field_temperature_K": 83, "curie_weiss_temperature_K": -16, "model_keeps_the_order": true, "magnon_bandwidth_meV": 247, "fastest_magnon_speed_km_per_s": 110, "mean_spins_with_what_they_induce_μB": {"Pd": 0.2}, "chief_couplings": [{"pair": "Pd–Pd", "distance_Å": 3.48, "neighbours": 2, "spins": "opposed", "J_meV": -6.38}, {"pair": "Pd–Pd", "distance_Å": 6.96, "neighbours": 2, "spins": "parallel", "J_meV": 4.3}]}, "structure": {"cell": {"a": 7.563, "b": 9.65, "c": 6.957, "beta": 103.92}, "sites": [["Ba", "4e", 0, 0.357, 0.25], ["Pd", "4a", 0, 0, 0], ["As", "4e", 0, 0.7161, 0.25], ["O", "4e", 0, 0.0752, 0.25], ["O", "8f", 0.1215, 0.1802, 0.6257], ["O", "8f", 0.135, 0.3865, 0.9175]], "relaxed_in": "r²SCAN", "starting_structure": "a calculated one from the Alexandria database"}, "ground_state": {"method": "r²SCAN", "program": "dft", "energy_above_hull_meV_per_atom": 76, "magnetic_order": "antiferromagnetic"}, "notes_on_the_results": {"notes": ["Some of its fitted couplings may be false, so none of these values can be relied on.", "No d or f shell in it has a moment of over 0.25 μB, so the model takes the atoms with the largest moments for its spins. Such moments needn't act as rigid spins, so its temperatures may be far off.", "The couplings are from the energies of collinear orders, with the relaxed crystal held. 14 runs were made, in cells of up to 32 atoms, of which 2 are left out, for moments that changed their sizes or directions. The k-meshes have 36 to 84 points.", "They are fitted to E = −Σ J e·e over pairs of unit vectors, so a positive J favours parallel spins. There are 5 couplings, out to 7.0 Å, which take in those of longer bonds. Of the couplings, 3 are too small to tell from none, and taken as none. The fit misses the energies by 0.88 meV per spin, where those energies span 16 meV per spin. So large a misfit could hide weak couplings that matter, so the results are rough.", "All of one atom's couplings add up to: Pd +21.4 meV. In such a sum each counts as positive where it favours this order. In the model, parallel spins lie 13 meV per spin above this order, with the structure held.", "In the model this order is stable against every small turn, so no spiral, canting or other order lies lower.", "In a classical Monte Carlo (UppASD) it orders at 3.4 K, against 83 K in mean field. Its couplings of over a twentieth of the strongest join the spins only into chains. The Monte Carlo's figure then rests on what little holds the order together, and on the shape of the sample that was simulated, so it isn't given as a value. Whether and where the real crystal orders would also depend on quantum fluctuations and on the anisotropy, which is left out.", "The magnons are from linear spin-wave theory without anisotropy. The long waves' speed in the slowest direction couldn't be settled.", "Its runs with parallel spins, which should all be in one state, have net moments from 0.2 to 0.4 μB per spin. So some of these couplings may be false.", "The remaining notes are on the crystal's structure and ground state.", "In r²SCAN, a gap as narrow as this crystal's is often half the real one, or less."]}, "run_times": {"this_property": ["r²SCAN single point, 18 runs (spin-polarised): from 12 s (16 atoms, 84 k-points) to 65 s (32 atoms, 48 k-points) on 16 vCPUs (AMD EPYC), summing to 8.0 min.", "UppASD, classical Heisenberg Monte Carlo temperature scan with the model's ground state and spin waves (2 spins and 4 couplings per cell, supercells of some thousands of spins): 30 s on 16 vCPUs (AMD EPYC).", "Together these used 2.3 vCPU-hours."]}}